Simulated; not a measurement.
{"formula": "ZnTe", "space_group": "F-43m", "property": "the elastic constants, and the bulk, shear and Young's moduli", "method": {"name": "small strains, starting from the crystal as relaxed in PBEsol", "program": "our DFT code", "run_in": "PBEsol", "as_run": ["Our DFT code strained the relaxed crystal, in PBEsol."], "in_general": "The cell is strained slightly along each independent direction, its atoms are relaxed, and the elastic constants are read from the stresses, in the ground state's own method and magnetic order. The moduli are Hill's means for a dense polycrystal at 0 K. They say how a perfect crystal gives at first, and nothing of when it yields or breaks. Our DFT code, VASP or ABINIT gives the forces and stresses, and our own scripts fit the constants to them. Outside our DFT code they also relax the atoms, and they correct VASP's stress for its cutoff."}, "notes": ["Our DFT code strained the relaxed crystal, in PBEsol."], "values": {"bulk_modulus_in_GPa": 50, "shear_modulus_in_GPa": 24, "Young's_modulus_in_GPa": 62}, "structure": {"cell": {"a": 6.068}, "sites": [["Zn", "4a", 0, 0, 0], ["Te", "4c", 0.25, 0.25, 0.25]], "relaxed_in": "PBEsol", "starting_structure": "a measured one from the Crystallography Open Database"}, "notes_on_the_results": {"notes": ["Elastic constants in GPa (atoms relaxed under strains of about 1%): C₁₁ = 71.2, C₁₂ = 39.7, C₄₄ = 32.1.", "A polycrystal, by Hill's mean: bulk modulus 50.2 GPa, shear modulus 24.1 GPa, Young's modulus 62.3 GPa, Poisson's ratio 0.29."]}, "run_times": {"this_calculation": ["Our DFT code, PBEsol relaxation in a fixed cell for the elastic constants, 2 runs (2 atoms, 7×7×7 k-mesh, 2 steps): 3 to 4 s each on 4 vCPUs (Intel Xeon)."]}}